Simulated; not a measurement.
{"formula": "NdSe2", "space_group": "P4/nmm", "property": "optical response and colour of a metal", "method": {"name": "r²SCAN", "program": "our DFT code", "known_error": "In our tests on 21 metals, its reflectance near 633 nm missed the measured one by 4 percentage points in the median, but by 19 to 28 in copper, TiN and AuAl₂, and in an earlier test by 38 in VN."}, "notes": ["The spectrum is that of independent particles, without local fields or spin–orbit coupling. The free electrons' damping isn't calculated, but taken as 0.1 eV. The transitions between bands are smeared by 0.1 eV, and their lifetimes, which would smooth peaks and dips, are left out.", "The 4f electrons of Nd are held in the core, so every transition from or to them is missing.", "The lowest plasmon is taken as the first energy at which ε₁ rises through zero with an ε₂ under 2, or under 5 if that zero is sharp. The strongest peak of energy loss can lie far higher. Over 8 eV ε₁ often grazes zero, so the plasmon can be many eV wide, and another zero could have counted. Its energy hasn't been tested against measurement.", "The remaining notes are on the crystal's structure and ground state.", "A real form can lie above another if it is made at high pressure or temperature. DFT can also misrank two forms, as r²SCAN puts rutile above anatase, and hcp Co above bcc.", "Nd is calculated as trivalent, with its 4f electrons held in the core, so their moment and levels are left out. Its PAW file is pslibrary's, regenerated with an added f projector that was set by agreement with VASP."], "caution": "The crystal's structure or ground state is in some doubt; see the notes after the results.", "values": {"unscreened_plasma_energy_of_free_electrons_eV": 5.14, "least_unscreened_plasma_energy_over_polarisations_eV": 0.27, "polarisation_of_plasmon_and_onset": "across c", "lowest_plasmon_eV": 8.64, "interband_onset_eV": null, "reflectance_percent": {"450 nm": 20, "550 nm": 21, "633 nm": 44, "650 nm": 48}, "permittivity_at_633_nm": {"ε1": 1.8, "ε2": 1.9}, "dip_in_reflectance": {"wavelength_nm": 510, "reflectance_percent": 16}, "interband_ε2": {"0.5 eV": 1.3, "0.75 eV": 0.51, "1 eV": 0.59, "1.25 eV": 0.79, "1.5 eV": 1.1, "2 eV": 1.6, "3 eV": 2.7, "5 eV": 13}, "colour_CIELAB": {"L*": 57, "a*": 23, "b*": 10, "C*": 25}, "sunlight_absorbed_by_an_opaque_piece_percent": 50, "daylight_through_a_10_nm_film_percent": 72, "width_of_hyperbolic_range_eV": 1.67, "absorption_of_a_small_sphere_in_water_um2_per_um3": {"400 to 700 nm": 20, "700 to 1350 nm": 8.2}, "mean_interband_ε2_from_800_to_2500_nm": 0.75}, "structure": {"origin_choice": 2, "cell": {"a": 4.164, "c": 8.564}, "sites": [["Nd", "2c", 0.25, 0.25, 0.2735], ["Se", "2a", 0.75, 0.25, 0], ["Se", "2c", 0.25, 0.25, 0.6321]], "relaxed_in": "r²SCAN", "starting_structure": "a calculated one from the Materials Project"}, "ground_state": {"method": "r²SCAN", "program": "our DFT code", "energy_above_hull_meV_per_atom": 30, "magnetic_order_without_4f_moments": "none"}, "notes_on_the_results": {"notes": ["A reflectance is a flat surface's at normal incidence, and the colour is that of its mirror reflection in daylight. They and ε are means over polarisations. The film is free-standing, and the sunlight is AM1.5G. The sphere is far smaller than the wavelength, and a value for a range is a mean over photon energy. The dip is the lowest clear local minimum from 390 to 750 nm, and its place is only rough.", "The crystal is so anisotropic that the film is calculated from the whole tensor of ε, and not from its mean. The film's value is the daylight that passes through flat grains which are much wider than the wavelength, averaged over all their orientations, for unpolarised light that falls face on. A single crystal 10 nm thick would pass 67 to 80%, depending on its orientation. A film whose grains are far smaller than its thickness would pass 72%, by Bruggeman's effective medium. We haven't tested either model of the grains against a measured film, and grains of a size between them can give a value outside both.", "The free electrons' plasma energy is 5.14 eV (6.3 across c and 0.3 along c). The plasmon is given for light polarised across c, where the crystal conducts best. That polarisation's ε₁ first rises through zero at 2.22 eV, but with an ε₂ of 2.0 that is too damped to count as a plasmon. With such a loss a zero counts only if its width is under a fifth of its energy, and this one's width is 0.51 eV. The lowest zero that is sharp, or has little loss, is the plasmon at 8.64 eV.", "Up to 8 eV, the mean ε₂ of the transitions between bands has a local peak of 14 at 5.1 eV. For light polarised across c, the ε₂ of the transitions between bands is already over 1 at 0.3 eV, the lowest energy that is looked at, so no onset is given. But it falls under 1 higher up. Counting only energies below 5 eV, it stays there longest from 0.65 eV, and that stretch ends at 1.32 eV. A clear window, in which it stays under 1 just above the plasmon, is looked for only where the plasmon lies under 5 eV.", "At 633 nm, by axis, ε is −2.4 + 2.3i across c and 10 + 1.2i along c. Depending on the polarisation, it reflects 53% across c and 28% along c, a contrast of 25 points.", "Between 0.5 and 5 eV, a small sphere of it in water absorbs with its most prominent peak at 1.89 eV, where its cross-section for each volume is 56 μm² per μm³ and ε is −3.2 + 2.4i for the polarisation that absorbs most. The sphere's plasmon needs ε₁ near −3.5 and a small ε₂.", "From 0.3 eV, the lowest energy that is looked at, to 1.97 eV the crystal is hyperbolic: ε₁ is negative for one polarisation and positive for another, and in both larger in size than ε₂. The loss matters least at 0.96 eV, where ε is −35 + 5.1i across c and 9.3 + 0.35i along c. Its upper end is set by the negative ε₁, and just beyond it ε is −2.2 + 2.2i across c.", "The remaining notes are on the crystal's structure and ground state.", "Another structure of this formula, one from the Materials Project in space group P2_1/c, lies 29 meV per atom below the crystal."]}, "run_times": {"this_property": ["Our DFT code, r²SCAN single point with independent-particle optics (6 atoms, 384 k-points, 192-point k-mesh for the optics, 96 bands, k·p interpolation between the k-points): 46 s on 4 vCPUs (AMD EPYC)."]}}